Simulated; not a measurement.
{"formula": "SrO3", "space_group": "Aea2", "property": "piezoelectric response", "method": {"name": "r²SCAN, from the Berry phases and stresses of strained cells, the Born charges and the vibrations at Γ, at 0 K", "program": "dft", "known_error": "In our tests of r²SCAN on three crystals like wurtzite, d₃₃ was 2 to 20% from the measured one, and a soft crystal's coefficients, or those whose electrons' and atoms' parts largely cancel, can be much further off."}, "notes": ["The coefficients are the independent ones of one domain, in Voigt's notation, with x along a and y in the plane of a and b. e is for a held strain, and d for a free crystal.", "The remaining notes are on the crystal's structure and ground state.", "The gap in r²SCAN is typically 20 to 30% too narrow, by our tests."], "values": {"largest_longitudinal_e_C_per_m2": 0.73, "largest_longitudinal_d_pC_per_N": 16.6, "largest_shear_d_pC_per_N": 26.1, "size_of_hydrostatic_d_pC_per_N": 3.3, "largest_longitudinal_g_mV_m_per_N": 227, "largest_thickness_coupling_k2_percent": 9.9, "largest_shear_thickness_coupling_k2_percent": 19.6, "largest_clamped_film_e31f_C_per_m2": 0.95, "largest_harvesting_figure_GPa": 15.0, "e_C_per_m2": {"e15": 0.42, "e24": 0.29, "e31": 0.24, "e32": 0.48, "e33": -0.73}, "d_pC_per_N": {"d15": 16.2, "d24": 17.3, "d31": 0.9, "d32": 12.4, "d33": -16.6}, "elastic_constants_GPa": {"C11": 74.2, "C12": 73.0, "C13": 43.9, "C22": 111, "C23": 57.6, "C33": 89.6, "C44": 16.8, "C55": 26.1, "C66": 32.5}}, "structure": {"cell": {"a": 5.862, "b": 6.533, "c": 5.952}, "sites": [["Sr", "4a", 0, 0, 0], ["O", "4a", 0, 0, 0.4729], ["O", "8b", 0.1199, 0.1432, 0.6168]], "relaxed_in": "r²SCAN", "starting_structure": "a calculated one, made by putting other elements into a structure from the Materials Project or the Crystallography Open Database and relaxing it with the learned potential PET-OMat"}, "ground_state": {"method": "r²SCAN", "program": "dft", "energy_above_hull_meV_per_atom": 71, "magnetic_order": "none"}, "notes_on_the_results": {"notes": ["The longitudinal e is largest in size along c, at −0.73 C/m². Of that, +0.16 comes from the electrons with the atoms held, and −0.89 from the atoms' shifts, to which the vibration at 208 cm⁻¹ (66% O and 34% Sr, by kinetic energy) gives −0.93.", "A plate's most nearly longitudinal thickness vibration has a coupling k² of up to 9.9%, with the plate's normal along c. Along it, the static permittivity with the cell held is 6.2, and the stiffness against stretching is 90 GPa. A shear thickness vibration's k² is up to 19.6%, with the normal along (x, y, z) = (0.00, 0.52, 0.86). Its motion is along (x, y, z) = (0.00, 0.85, −0.52), with an e of 0.53 C/m² in size and a stiffness at zero field of 20.3 GPa. The static permittivity along that normal is 6.5.", "In a film that its substrate holds in the plane, the transverse coefficient e₃₁,f, which is the charge on its faces for a stretch in the plane, is up to 0.95 C/m² in size, with the film's normal along c. With that normal, e₃₁,f is +0.95 C/m² for a stretch along (x, y, z) = (0.00, 1.00, 0.00), against +0.60 for one across that. Of the +0.95, −0.12 comes from the electrons with the atoms held, and +1.07 from the atoms' shifts, to which the vibration at 208 cm⁻¹ (66% O and 34% Sr, by kinetic energy) gives +1.26. The harvesting figure e₃₁,f²/ε is up to 15.0 GPa, with the normal along c, where the film's relative permittivity is 6.8.", "In size, the largest longitudinal d is 16.6 pC/N, along c. The largest voltage coefficient g of a plate with electrodes on its faces, which is d over the free crystal's permittivity, both along its normal, is 227 mV m/N, along c. The largest shear coefficient of any cut is 26.1 pC/N in size, with the field along (x, y, z) = (0.00, 0.52, 0.85), and the shear in a plane that contains the field. The hydrostatic coefficient, which is the polarisation that an equal pressure on all sides gives, is 3.3 pC/N in size. For a field along the polar axis, in whichever sense gives the larger result, the least of the three principal strain coefficients is −12.4 pC/N."]}, "run_times": {"this_property": ["r²SCAN DFPT Γ-point phonons, permittivity and Born charges with their ground state (8 atoms, 128 k-points, further k-points of its own for the field's response): 54 s on 4 vCPUs (Intel Xeon 6975P-C).", "r²SCAN single point with Berry-phase polarisation, 7 runs (8 atoms, 180 k-points): 13 to 22 s each on 4 vCPUs (AMD EPYC), summing to 2.1 min.", "Together these used 12 vCPU-minutes."]}}